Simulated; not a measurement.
{"formula": "La5MgIr3O16", "space_group": "P-1", "property": "relaxed structure and formation energy", "method": {"name": "r²SCAN", "program": "dft", "known_error": "On oxides and halides in our tests, it missed measured formation enthalpies by 0.07 eV per atom and volumes by 1% on average. Its competing phases and elements may have used one too. Put on one zero, their energies agreed within 0.13 meV per atom in nine of ten, but about one magnetic run in fifty ended in another state."}, "notes": ["A learned potential took the relaxation's first steps, and DFT finished it. No distortion of lower symmetry was looked for, except any that an order of spins or orbitals brings, so the crystal may be unstable against one.", "The hull is built from a list of measured and predicted phases of these elements, in the same method. Most of those were relaxed by a learned potential and then loosely by DFT, which in a few left the potential's cell as it was.", "In our tests the cohesive energies of 22 transition metals missed by 0.4 eV per atom on average, and a compound carries its elements' errors in proportion.", "A label such as La1 counts that element's sites, in the structure's order.", "The formation energy is relative to double hcp La, hcp Mg, fcc Ir and O₂ molecules.", "Our list of phases has no other structure of this formula, so none was compared.", "Its gap is called direct or indirect in the zone of the magnetic cell, which is twice as large as the crystal's primitive cell and folds its bands.", "The calculation leaves out spin–orbit coupling, which is strong on Ir, and can change or remove the moments, and with them the order and any gap.", "r²SCAN can choose the wrong magnetic order, or give one to a crystal that really has none."], "caution": "Some of these results are doubtful; see the notes after them.", "structure": {"cell": {"a": 5.665, "b": 5.68, "c": 9.987, "alpha": 93.99, "beta": 93.48, "gamma": 91.37}, "sites": [["La", "1a", 0, 0, 0], ["La", "2i", 0.0317, 0.5101, 0.7026], ["La", "2i", 0.4849, 0.9733, 0.2997], ["Mg", "1h", 0.5, 0.5, 0.5], ["Ir", "1b", 0, 0, 0.5], ["Ir", "2i", 0.4476, 0.4474, 0.1117], ["O", "2i", 0.071, 0.0726, 0.6866], ["O", "2i", 0.1961, 0.289, 0.4678], ["O", "2i", 0.2077, 0.6933, 0.1338], ["O", "2i", 0.2287, 0.2236, 0.178], ["O", "2i", 0.2915, 0.8017, 0.4986], ["O", "2i", 0.2988, 0.7842, 0.8652], ["O", "2i", 0.3187, 0.3112, 0.932], ["O", "2i", 0.4641, 0.461, 0.699]], "relaxed_in": "r²SCAN", "before_relaxation": {"source": "a guess, made by putting other elements into another crystal's structure, and relaxing or resizing it with learned potentials", "space_group": "P-1", "cell": {"a": 5.643, "b": 5.657, "c": 10.088, "alpha": 93.84, "beta": 93.52, "gamma": 91.08}, "sites": [["La", "1a", 0, 0, 0], ["La", "2i", 0.0275, 0.5101, 0.7017], ["La", "2i", 0.4852, 0.9758, 0.3019], ["Mg", "1h", 0.5, 0.5, 0.5], ["Ir", "1b", 0, 0, 0.5], ["Ir", "2i", 0.4496, 0.4481, 0.1118], ["O", "2i", 0.0718, 0.0733, 0.6856], ["O", "2i", 0.2063, 0.2769, 0.4664], ["O", "2i", 0.2085, 0.6937, 0.1349], ["O", "2i", 0.2303, 0.223, 0.1785], ["O", "2i", 0.2833, 0.7923, 0.4984], ["O", "2i", 0.2955, 0.7829, 0.8636], ["O", "2i", 0.3179, 0.3084, 0.9345], ["O", "2i", 0.4624, 0.4606, 0.6997]]}}, "values": {"formation_energy_eV_per_atom": -2.518, "energy_above_hull_meV_per_atom": 0, "cohesive_energy_eV_per_atom": 6.05, "band_gap_eV": 0.23, "gap_is_direct": false, "least_direct_gap_eV": 0.25, "density_g_per_cm3": 8.05, "volume_Å3_per_atom": 12.8, "magnetic_order": "antiferromagnetic", "kind_of_order_is_decided_in_this_method": true, "net_moment_μB_per_formula_unit": 0.0, "dimensions_of_bonding": 3, "is_polar": false, "nearest_neighbours_Å": {"Ir–O": 1.9, "Mg–O": 2.04, "La–O": 2.39}, "neighbours": {"La1": "8 O at 2.40 to 2.65 Å [LaO₈ cube; 2 more O at 3.23 Å]", "La2": "12 O at 2.44 to 3.22 Å [distorted LaO₁₂ cuboctahedron]", "La3": "9 O (7 at 2.39 to 2.63 and 2 at 2.96 to 3.01 Å) [2 more O at 3.17 to 3.22 Å]", "Mg": "6 O (2 at 2.04, 2 at 2.07 and 2 at 2.11 Å) [MgO₆ octahedron, angles 86 to 94°]", "Ir1": "6 O (2 at 1.90 and 4 at 2.02 Å) [IrO₆ octahedron]", "Ir2": "6 O at 1.93 to 1.99 Å and 1 Ir at 2.45 Å [IrO₆ octahedron, angles 83 to 104°]", "O1": "1 Ir at 1.90 Å and 2 La at 2.50 and 2.53 Å", "O2": "1 Ir at 2.02 Å, 1 Mg at 2.07 Å and 3 La (1 at 2.44, 1 at 2.80 and 1 at 2.96 Å)", "O3, O4 and O6": "1 Ir at 1.93 to 1.99 Å and 3 La at 2.39 to 2.63 Å", "O5": "1 Ir at 2.02 Å, 1 Mg at 2.11 Å and 4 La (2 at 2.56, 1 at 3.07 and 1 at 3.13 Å)", "O7": "2 Ir at 1.97 and 1.99 Å (76° apart) and 3 La (1 at 2.65, 1 at 3.01 and 1 at 3.03 Å)", "O8": "1 Ir at 1.96 Å, 1 Mg at 2.04 Å and 2 La at 2.47 and 2.49 Å"}, "shortest_distances_of_other_pairs_Å": {"La–Ir": 3.38, "La–Mg": 3.43, "Mg–Ir": 3.86, "La–La": 3.92}, "lowest_mixture_of_other_formulas": [{"formula": "La2IrO6", "space_group": "P2_1/c", "share_of_atoms": 0.411, "formation_energy_eV_per_atom": -2.475, "structure_is_from": "Alexandria"}, {"formula": "La3Ir3O11", "space_group": "Pn-3", "share_of_atoms": 0.291, "formation_energy_eV_per_atom": -2.205, "structure_is_from": "the Materials Project"}, {"formula": "La5Ir2O12", "space_group": "C2/m", "share_of_atoms": 0.217, "formation_energy_eV_per_atom": -2.809, "structure_is_from": "Alexandria"}, {"formula": "MgO", "space_group": "Fm-3m", "share_of_atoms": 0.08, "formation_energy_eV_per_atom": -2.973, "structure_is_from": "the Materials Project"}], "energy_above_that_mixture_meV_per_atom": -9}, "notes_on_the_results": {"notes": ["Through its 8 O, La1 shares edges with 8 La and 2 Ir, and corners with 6 Ir. Through its 12 O, La2 shares faces with 4 La, 2 Mg and 4 Ir, edges with 3 La, and corners with 7 La and 1 Ir. Through its 9 O, La3 shares faces with 3 La and 1 Ir, edges with 4 La, 2 Mg and 3 Ir, and corners with 3 La and 1 Ir. Through its 6 O, Mg shares faces with 4 La, edges with 4 La, and corners with 6 Ir. Through its 6 O, Ir1 shares faces with 4 La, edges with 4 La, and corners with 4 Mg. Through its 6 O, Ir2 shares faces with 3 La, edges with 2 La and 1 Ir, and corners with 5 La and 1 Mg.", "The relaxed crystal is itself among the listed phases, one built by analogy with a form of La₅MgRe₃O₁₆.", "Its bands and formation energy have no values with spin–orbit coupling, since the run with it ended with other moments than the run without, which may or may not be the coupling's doing. In r²SCAN their gaps are 0.22 eV with it and 0.23 eV without it, on their own k-mesh.", "Without a U, the gap in r²SCAN of a compound with moments on an open d shell can be several times too narrow.", "By the formula's charges, its Ir has four 5d electrons, and in an octahedron spin–orbit coupling usually leaves such an ion with no moment (J = 0). So the real crystal may well have no moments on Ir, and no order of them. In our tests K₂OsBr₆ and Ba₂YIrO₆ kept their moments even with the coupling, though both are really non-magnetic (Warzanowski et al., doi:10.1103/PhysRevB.108.125120, 2023; and Hammerath et al., arXiv:1707.06027, 2017)."]}, "run_times": {"relaxation_and_ground_state": ["The learned potential PET-MAD, first guess at the structure, which DFT may not use (25 atoms): 10 s on 4 vCPUs (Intel Xeon).", "r²SCAN single point, 27 runs: from 14 s (25 atoms, 32 k-points, spin-polarised) to 2.5 min (50 atoms, 192 k-points, spin-polarised) on 16 vCPUs (AMD EPYC), summing to 21 min.", "r²SCAN relaxation, 2 runs (spin-polarised): 68 s (50 atoms, 36 k-points, 7 steps) and 84 s (25 atoms, 140 k-points, 6 steps) on 16 vCPUs (AMD EPYC).", "r²SCAN single point (25 atoms, 90 k-points, spin-polarised, light settings): 82 s on 16 vCPUs (AMD EPYC).", "r²SCAN single point with band energies, 3 runs (50 atoms, spin-polarised): from 52 s (24 k-points, bands at 12 k-points) to 6.0 min (192 k-points, bands at 129 k-points) on 16 vCPUs (AMD EPYC), summing to 11 min.", "r²SCAN+SOC single point with band energies (50 atoms, 24 k-points, bands at 12 k-points): 28 min on 16 vCPUs (AMD EPYC).", "Together these used 17 vCPU-hours."]}}